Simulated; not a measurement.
{"formula": "SmCrO3", "space_group": "Pnma", "property": "relaxed structure and ground state", "method": {"name": "r²SCAN+D4", "program": "our DFT code", "in_general": "The crystal is relaxed with density functional theory in our DFT code, a plane-wave PAW code, using r²SCAN+D4, with spin. That is r²SCAN, a meta-GGA functional, with the D4 correction for dispersion forces. DFT starts from a learned potential's guess (PET-MAD or PET-OMat) where that lies near the starting structure, and from the starting structure too where the guess goes far. A few collinear magnetic orders are tried wherever a moment survives, and the relaxation keeps the starting symmetry unless such an order lowers it. All this is at 0 K, for perfectly ordered crystals, without zero-point energy, spin–orbit coupling or a Hubbard U. D4 adds an attraction between pairs of atoms, whose strength goes by their elements, their numbers of neighbours and their estimated charges, and a term for triples. For many elements the pairs' strength can change abruptly with the number of neighbours, which put steps of up to 40 meV per atom in the energies of their measured crystals as we scaled the cells. Such steps turned up with Be, Na, Mg, K, Ca, Cr, Mn, Fe, Co, Ni, Rb, Sr, Tc, Ru, Pd, In, Sn, Cs, Ba, Eu, Re, Os, Tl and Pb, though seldom with some of them. Smaller ones, of up to about 7 meV per atom, also turned up with some of the other elements, most often Mo and W.", "caveats": ["Sm's empty 4f level may really lie below the conduction band, and narrow the gap.", "Holding 4f in the core leaves false steps in formation energy. Beyond La's own error against measurement, our sesquioxides in plain r²SCAN are bound too weakly by 0.4 eV for each Pr, 0.25 for Nd and 0.1 for Sm, and too strongly by up to 0.1 for Tb to Er and 0.2 for Tm.", "The steps are smaller in alloys. The energy above competing phases mostly cancels these steps. A frozen 4f shell overstates the lanthanides' contraction. In our r²SCAN tests against measured cells, insulators' volumes were typically 2% too large with Pr or Nd and 1 to 2% too small with Dy to Tm, against 0.5% too large with Y, La or Lu.", "Our PAW files hold the 4f electrons of Sm in the core, as those of a trivalent ion, so its 4f moments and levels are left out unless a method treats that shell by name."]}, "notes": ["Sm is calculated as trivalent, with its 4f electrons held in the core, so their moment and levels are left out. Its PAW file is pslibrary's, regenerated by Quantum ESPRESSO 7.5's atomic code with an added f projector that was set by agreement with VASP.", "Holding 4f in the core leaves false steps in formation energy. Beyond La's own error against measurement, our sesquioxides in plain r²SCAN are bound too weakly by 0.4 eV for each Pr, 0.25 for Nd and 0.1 for Sm, and too strongly by up to 0.1 for Tb to Er and 0.2 for Tm. Gd's and Lu's, with 4f in the valence, are 0.15 and 0.2 too weak on that scale. The steps are smaller in alloys. The energy above competing phases mostly cancels these steps. A frozen 4f shell overstates the lanthanides' contraction. In our r²SCAN tests against measured cells, insulators' volumes were typically 2% too large with Pr or Nd and 1 to 2% too small with Dy to Tm, against 0.5% too large with Y, La or Lu. Sm's empty 4f level may really lie below the conduction band, and narrow the gap.", "The dispersion term of r²SCAN+D4 can change abruptly with an atom's number of neighbours. As we scaled measured crystals' cells, this put steps of up to 41 meV per atom in the energies of some with Cr. We didn't check this crystal or its elements' references for such a step. One could make its cell and energy wrong."], "values": {"volume_Å3_per_atom": 11.2, "density_g_per_cm3": 7.42, "band_gap_eV": 2.5, "least_direct_gap_eV": 2.55, "magnetic_order_without_4f_moments": "antiferromagnetic", "net_spin_moment_without_4f_moments_μB_per_formula_unit": 0.0, "largest_atomic_spin_moment_without_4f_moments_μB": 2.33}, "structure": {"cell": {"a": 5.511, "b": 7.621, "c": 5.333}, "sites": [["Sm", "4c", 0.0562, 0.25, 0.4865], ["Cr", "4a", 0, 0, 0], ["O", "4c", 0.4764, 0.25, 0.589], ["O", "8d", 0.2053, 0.5467, 0.7029]], "relaxed_in": "r²SCAN+D4", "starting_structure": "a calculated one from the Materials Project", "before_relaxation": {"space_group": "Pnma", "cell": {"a": 5.547, "b": 7.654, "c": 5.352}, "sites": [["Sm", "4c", 0.058, 0.25, 0.4856], ["Cr", "4a", 0, 0, 0], ["O", "4c", 0.474, 0.25, 0.5926], ["O", "8d", 0.2038, 0.5486, 0.7014]]}}, "notes_on_the_results": {"notes": ["Relaxed SmCrO₃: space group Pnma, 20 atoms in the primitive cell, 11.20 Å³ per atom, 7.42 g/cm³", "Neighbours: Sm has 8 O at 2.31 to 2.67 Å [1 more O at 3.10 Å]. Cr has 6 O (2 at 1.97 and 4 at 1.98 Å) [CrO₆ octahedron]. O1 has 2 Cr at 1.97 Å (151° apart) and 2 Sm at 2.31 and 2.38 Å. O2 has 2 Cr at 1.98 Å (151° apart) and 3 Sm (1 at 2.34, 1 at 2.53 and 1 at 2.67 Å). The shortest Sm–Cr distance is 3.10 Å, Sm–Sm 3.74 Å and Cr–Cr 3.81 Å.", "Formation energy: −3.235 eV per atom, from rhombohedral Sm (space group R-3m), antiferromagnetic bcc Cr (space group Im-3m) and O₂ molecules.", "Magnetism: antiferromagnetic, with no net moment. Spins are opposed in all of the Cr–Cr pairs at 3.81 Å and in all at 3.83 Å. The spins form alternating (110) layers, 2.2 Å apart. The pairs that O bridges at over 140° are Cr–O–Cr at 3.81 Å (151°) and 3.83 Å (151°), all opposed. The moments within atomic spheres, whose radii are about 0.4 of each atom's shortest bond and so grow with it, are Cr ±2.33 μB. Sm's 4f moment is left out, since its 4f electrons are held in the core.", "This is the lowest state found from 18 collinear starts. On the structure relaxed from parallel spins, rougher runs with fewer k-points give the states these energies in meV per Cr, by the share of Cr–Cr pairs that are opposed: this order (all at 3.82 Å, all at 3.84 Å and none at 5.34 Å), −47; half at 3.82 Å, all at 3.84 Å and none at 5.34 Å, −39; all at 3.82 Å, half at 3.84 Å and all at 5.34 Å, −33; all at 3.82 Å, half at 3.84 Å and none at 5.34 Å, −33; parallel, 0. With each relaxed and with the full k-points, this state lies 50 meV per Cr below parallel spins. The list leaves out further states, from −33 up.", "Band gap (r²SCAN+D4): 2.50 eV, indirect, from the zone-boundary point k = (0.5, 0, 0.5) to Γ. The least direct gap is 2.55 eV, at Γ. Here k is in the reciprocal axes of the conventional cell."]}, "run_times": {"this_calculation": ["The learned potential PET-OMat, first guess at the structure, which DFT may not use (20 atoms): 10 s on 4 vCPUs (AMD EPYC).", "Our DFT code, r²SCAN+D4 single point, 17 runs: from 6 s (20 atoms, 36 k-points, light settings) to 1.9 min (40 atoms, 18 k-points, spin-polarised, light settings) on 4 vCPUs, summing to 9.1 min.", "Our DFT code, r²SCAN+D4 single point, 7 runs (spin-polarised): from 6 s (20 atoms, 36 k-points, light settings) to 20 s (40 atoms, 16 k-points, light settings) on 16 vCPUs, summing to 93 s.", "Our DFT code, r²SCAN+D4 relaxation, 2 runs (20 atoms, 36 k-points, spin-polarised): 8 s (5 steps) and 13 s (6 steps) on 16 vCPUs.", "Our DFT code, r²SCAN+D4 single point with band energies, 2 runs (20 atoms, 200 k-points, spin-polarised): 20 s (bands at 101 k-points) and 29 s (bands at 51 k-points) on 16 vCPUs.", "Together these used 80 vCPU-minutes."]}}